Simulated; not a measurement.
{"formula": "SnGe7Te8", "space_group": "R3m", "property": "spontaneous polarisation and its reversal", "method": {"name": "r²SCAN+rVV10, with a search for a non-polar structure from which the Berry phase could be followed, at 0 K", "program": "The DFT code, with our own scripts for that search", "known_error": "In our tests on eight crystals a second program repeated the reference's energy within about 4 meV per atom, but those references all had sound paths to their crystals, and lay less than 200 meV per atom above them."}, "notes": ["The reference was relaxed with its symmetry held, and is given with its own axes, origin and order of sites.", "The search went on to far references, which take a large shear, or a shift of over 1.2 Å for some atom or 0.56 Å as a root mean square.", "The values leave out spin–orbit coupling.", "The remaining notes are on the crystal's structure and ground state.", "The ground state's two gaps alone don't show whether spin–orbit coupling has inverted the bands."], "caution": "The crystal's structure or ground state is in some doubt; see the notes after the results.", "values": {"spontaneous_polarisation_μC_per_cm2": null, "switching_barrier_upper_bound_meV_per_atom": null, "polar_well_depth_upper_bound_meV_per_atom": 19.5, "ideal_switching_field_upper_bound_MV_per_cm": null, "reference_energy_above_the_crystal_meV_per_atom": 19.5, "reference_structure": {"space_group": "Fm-3m", "cell": {"a": 11.978}, "sites": [["Sn", "4a", 0, 0, 0], ["Ge", "4b", 0.5, 0.5, 0.5], ["Ge", "24d", 0, 0.25, 0.25], ["Te", "8c", 0.25, 0.25, 0.25], ["Te", "24e", 0.2556, 0, 0]]}}, "structure": {"cell": {"a": 8.415, "c": 21.837}, "sites": [["Sn", "3a", 0, 0, 0], ["Ge", "3a", 0, 0, 0.4979], ["Ge", "9b", 0.1672, 0.8328, 0.3267], ["Ge", "9b", 0.1662, 0.8338, 0.8279], ["Te", "3a", 0, 0, 0.2611], ["Te", "3a", 0, 0, 0.7614], ["Te", "9b", 0.1619, 0.8381, 0.5923], ["Te", "9b", 0.1685, 0.8315, 0.0964]], "relaxed_in": "r²SCAN+rVV10", "starting_structure": "an ordered model of a disordered alloy, made by putting other elements into a structure from the Materials Project or the Crystallography Open Database and relaxing it with the learned potential PET-OMat"}, "ground_state": {"method": "r²SCAN+rVV10", "program": "dft", "energy_above_hull_meV_per_atom": 30, "magnetic_order": "none"}, "notes_on_the_results": {"notes": ["No polarisation or barrier is given. The reference is a non-polar structure halfway to the reversed crystal, but it has no gap, or one under 0.15 eV, in r²SCAN+rVV10 (whose gaps are usually too narrow). Each atom is taken straight to a nearby place of its kind in the reversed copy, so routes on which a group turns far, and most on which layers slide, aren't tried.", "A far one, in space group C2/m, lies 145 meV per atom above the crystal. It gives no polarisation, since it has no gap, or one under 0.15 eV, in r²SCAN+rVV10 (whose gaps are usually too narrow).", "A far one, in space group Immm, lies 146 meV per atom above the crystal. It gives no polarisation, since it has no gap, or one under 0.15 eV, in r²SCAN+rVV10 (whose gaps are usually too narrow).", "The remaining notes are on the crystal's structure and ground state.", "In r²SCAN+rVV10, a gap as narrow as this crystal's is often half the real one, or less."]}, "run_times": {"this_property": ["r²SCAN+rVV10 relaxation, 9 runs (16 atoms): from 8 s (50 k-points, 5 steps) to 62 s (48 k-points, 15 steps) on 16 vCPUs (AMD EPYC), summing to 5.0 min.", "The learned potential PET-OMat, screening of polarisation-switching paths (16 atoms, 2 paths): 14 s on 4 vCPUs (Intel Xeon).", "Together these used 81 vCPU-minutes."]}}